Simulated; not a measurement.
{"series": "O K edges: perfect cells of amorphous In–Ga oxide (In:Ga = 1:2)", "what_changes": "the cell, or the atom", "about": "These values are gathered from the members' own records, and the series may have further members that aren't given here. A pair of members is compared in the methods that have both. The methods disagree on it if two put it in opposite orders, each by more than any stated margin, and it's otherwise too close to tell if one is within that margin. Signs are counted likewise. A percentage is null where the mean size is within the margin. Agreement between methods doesn't show that they're right.", "quantities": [{"quantity": "the edge of an O drawn at random, in eV", "methods_and_checks": ["Plane-wave PAW DFT in VASP 6.6.1, with the potentials In_d, Ga_d_GW, Zn, O and H, at 450 eV, in a periodic amorphous cell of about 72 metal atoms, made self-consistent at the one k-point (¼, ¼, ¼). Each run begins with a rough one in PBEsol, which in a charged cell gives a BRMIX warning, as it starts from neutral atoms. Every run is a single point at a structure that r²SCAN relaxed in our DFT code, in a cell that a learned potential had quenched. The O K edge is the absorption of X-rays by one O's 1s electron, in the dipole approximation, as the mean of three polarisations. The cell is made self-consistent, without spin, with a whole 1s electron or half of one taken from that O and from the cell, in the meta-GGA r²SCAN or LAK. With that density held, the empty levels are found at four special k-points. A line's energy is its level, plus the cost in total energy of the whole hole in the same functional, plus one constant for each method, which puts crystalline ZnO's highest peak at 537.6 eV, the median of seven published spectra, which span 1.1 eV. Lines are Gaussians, 1 eV wide at half height, and there are no vibrations or excitations of a second electron. Everything is for 528 to 548 eV. The edge is where the cross-section first reaches 0.25 Mb, the mean energy is weighted by it, and a peak is a maximum that stands out by 3% of the highest. An initial-state shift is the depth of r²SCAN's 1s level with no hole, less the mean in the perfect cell. The O were drawn at random. In, Ga and Zn count as bonded to O within 2.65, 2.35 and 2.5 Å, and to H within 2.45, 2.2 and 2.25, and H to O within 1.3. At three sites in r²SCAN with a whole hole, a 3×3×3 mesh in place of the four k-points changed the cross-section by 1% on average, and moved the edge and peaks by at most 0.1 eV, though a faint peak can come or go. No larger cell was tried, and no second code has repeated a spectrum. Six measured peaks of crystalline β-Ga₂O₃, In₂O₃ and Mg(OH)₂ were compared with our nearest ones. On the scale that we had fixed beforehand, from the highest peaks of ZnO and MgO, r²SCAN's with a whole hole were 1.0 eV off on average, or 30% of the peaks' spacing, which misses our bar of 15%. That matched different peaks of MgO, so after seeing the spectra we set the scale here on ZnO alone. On it the miss is 0.5 eV (15%) with a whole hole in either functional, which is no fresh test. Half a hole does as well on the oxides, but gives no separate first peak in the hydroxide. The heights weren't checked, and we found no measured spectrum of a film like these or of a defect."], "members": [{"member": "cell 1, O 114 (InGa2)", "r²SCAN, whole hole": 532.5, "r²SCAN, half a hole": 532.61, "LAK, whole hole": 532.48}, {"member": "cell 1, O 115 (In2Ga)", "r²SCAN, whole hole": 532.17, "r²SCAN, half a hole": 532.1, "LAK, whole hole": 532.12}, {"member": "cell 1, O 121 (In2Ga2)", "r²SCAN, whole hole": 532.2, "r²SCAN, half a hole": 532.11, "LAK, whole hole": 532.16}, {"member": "cell 1, O 133 (InGa2)", "r²SCAN, whole hole": 532.46, "r²SCAN, half a hole": 532.46, "LAK, whole hole": 532.43}, {"member": "cell 1, O 135 (InGa3)", "r²SCAN, whole hole": 532.43, "r²SCAN, half a hole": 532.39, "LAK, whole hole": 532.39}, {"member": "cell 1, O 159 (In2Ga2)", "r²SCAN, whole hole": 532.47, "r²SCAN, half a hole": 532.33, "LAK, whole hole": 532.44}, {"member": "cell 1, O 177 (In2Ga)", "r²SCAN, whole hole": 532.2, "r²SCAN, half a hole": 532.13, "LAK, whole hole": 532.17}, {"member": "cell 1, O 87 (InGa3)", "r²SCAN, whole hole": 532.75, "r²SCAN, half a hole": 532.81, "LAK, whole hole": 532.72}, {"member": "cell 2, O 100 (In2Ga)", "r²SCAN, whole hole": 531.48, "r²SCAN, half a hole": 531.37, "LAK, whole hole": 531.44}, {"member": "cell 2, O 116 (In2Ga)", "r²SCAN, whole hole": 532.0, "r²SCAN, half a hole": 531.93, "LAK, whole hole": 531.97}, {"member": "cell 2, O 147 (Ga3)", "r²SCAN, whole hole": 533.09, "r²SCAN, half a hole": 533.27, "LAK, whole hole": 533.01}, {"member": "cell 2, O 177 (In2Ga2)", "r²SCAN, whole hole": 531.68, "r²SCAN, half a hole": 531.57, "LAK, whole hole": 531.62}, {"member": "cell 2, O 80 (InGa2)", "r²SCAN, whole hole": 532.45, "r²SCAN, half a hole": 532.5, "LAK, whole hole": 532.45}, {"member": "cell 2, O 85 (In2Ga)", "r²SCAN, whole hole": 531.37, "r²SCAN, half a hole": 531.43, "LAK, whole hole": 531.31}, {"member": "cell 2, O 86 (In2Ga2)", "r²SCAN, whole hole": 531.99, "r²SCAN, half a hole": 531.87, "LAK, whole hole": 532.0}, {"member": "cell 2, O 88 (Ga3)", "r²SCAN, whole hole": 532.85, "r²SCAN, half a hole": 533.05, "LAK, whole hole": 532.8}, {"member": "cell 3, O 100 (In2Ga)", "r²SCAN, whole hole": 531.78, "r²SCAN, half a hole": 531.68, "LAK, whole hole": 531.74}, {"member": "cell 3, O 103 (In2Ga2)", "r²SCAN, whole hole": 533.04, "r²SCAN, half a hole": 533.03, "LAK, whole hole": 533.03}, {"member": "cell 3, O 106 (Ga3)", "r²SCAN, whole hole": 532.77, "r²SCAN, half a hole": 533.02, "LAK, whole hole": 532.74}, {"member": "cell 3, O 131 (Ga3)", "r²SCAN, whole hole": 533.42, "r²SCAN, half a hole": 533.64, "LAK, whole hole": 533.37}, {"member": "cell 3, O 137 (In2Ga)", "r²SCAN, whole hole": 531.89, "r²SCAN, half a hole": 531.83, "LAK, whole hole": 531.86}, {"member": "cell 3, O 143 (In3)", "r²SCAN, whole hole": 531.2, "r²SCAN, half a hole": 531.11, "LAK, whole hole": 531.14}, {"member": "cell 3, O 159 (In3Ga)", "r²SCAN, whole hole": 531.92, "r²SCAN, half a hole": 531.72, "LAK, whole hole": 531.89}, {"member": "cell 3, O 162 (In2Ga)", "r²SCAN, whole hole": 531.77, "r²SCAN, half a hole": 531.69, "LAK, whole hole": 531.77}, {"member": "cell 4, O 100 (In2Ga)", "r²SCAN, whole hole": 532.15, "r²SCAN, half a hole": 532.23, "LAK, whole hole": 532.08}, {"member": "cell 4, O 107 (InGa2)", "r²SCAN, whole hole": 532.34, "r²SCAN, half a hole": 532.24, "LAK, whole hole": 532.32}, {"member": "cell 4, O 129 (InGa2)", "r²SCAN, whole hole": 532.56, "r²SCAN, half a hole": 532.49, "LAK, whole hole": 532.54}, {"member": "cell 4, O 160 (In3Ga)", "r²SCAN, whole hole": 532.58, "r²SCAN, half a hole": 532.52, "LAK, whole hole": 532.57}, {"member": "cell 4, O 172 (Ga3)", "r²SCAN, whole hole": 532.58, "r²SCAN, half a hole": 532.64, "LAK, whole hole": 532.57}, {"member": "cell 4, O 174 (In2Ga2)", "r²SCAN, whole hole": 532.21, "r²SCAN, half a hole": 532.24, "LAK, whole hole": 532.13}, {"member": "cell 4, O 179 (In2Ga2)", "r²SCAN, whole hole": 532.34, "r²SCAN, half a hole": 532.16, "LAK, whole hole": 532.31}, {"member": "cell 4, O 79 (In3Ga)", "r²SCAN, whole hole": 531.84, "r²SCAN, half a hole": 531.65, "LAK, whole hole": 531.79}, {"member": "cell 5, O 101 (InGa2)", "r²SCAN, whole hole": 531.91, "r²SCAN, half a hole": 531.83, "LAK, whole hole": 531.88}, {"member": "cell 5, O 125 (In2Ga2)", "r²SCAN, whole hole": 532.26, "r²SCAN, half a hole": 532.19, "LAK, whole hole": 532.25}, {"member": "cell 5, O 143 (Ga3)", "r²SCAN, whole hole": 533.14, "r²SCAN, half a hole": 533.32, "LAK, whole hole": 533.12}, {"member": "cell 5, O 147 (In3Ga)", "r²SCAN, whole hole": 531.89, "r²SCAN, half a hole": 531.84, "LAK, whole hole": 531.82}, {"member": "cell 5, O 151 (In2Ga)", "r²SCAN, whole hole": 532.04, "r²SCAN, half a hole": 532.07, "LAK, whole hole": 532.02}, {"member": "cell 5, O 158 (In2Ga)", "r²SCAN, whole hole": 532.01, "r²SCAN, half a hole": 531.96, "LAK, whole hole": 531.97}, {"member": "cell 5, O 169 (InGa2)", "r²SCAN, whole hole": 532.01, "r²SCAN, half a hole": 531.9, "LAK, whole hole": 532.01}, {"member": "cell 5, O 73 (In2Ga)", "r²SCAN, whole hole": 532.03, "r²SCAN, half a hole": 531.92, "LAK, whole hole": 531.99}, {"member": "cell 6, O 105 (InGa2)", "r²SCAN, whole hole": 532.28, "r²SCAN, half a hole": 532.5, "LAK, whole hole": 532.22}, {"member": "cell 6, O 110 (In2Ga)", "r²SCAN, whole hole": 531.76, "r²SCAN, half a hole": 531.76, "LAK, whole hole": 531.77}, {"member": "cell 6, O 135 (Ga3)", "r²SCAN, whole hole": 532.72, "r²SCAN, half a hole": 532.69, "LAK, whole hole": 532.66}, {"member": "cell 6, O 136 (InGa2)", "r²SCAN, whole hole": 532.48, "r²SCAN, half a hole": 532.67, "LAK, whole hole": 532.45}, {"member": "cell 6, O 169 (Ga3)", "r²SCAN, whole hole": 532.77, "r²SCAN, half a hole": 533.0, "LAK, whole hole": 532.72}, {"member": "cell 6, O 174 (InGa2)", "r²SCAN, whole hole": 532.46, "r²SCAN, half a hole": 532.51, "LAK, whole hole": 532.43}, {"member": "cell 6, O 80 (In2Ga)", "r²SCAN, whole hole": 532.19, "r²SCAN, half a hole": 532.12, "LAK, whole hole": 532.19}, {"member": "cell 6, O 97 (Ga3)", "r²SCAN, whole hole": 532.99, "r²SCAN, half a hole": 533.18, "LAK, whole hole": 532.96}, {"member": "cell 7, O 132 (InGa2)", "r²SCAN, whole hole": 532.64, "r²SCAN, half a hole": 532.66, "LAK, whole hole": 532.59}, {"member": "cell 7, O 138 (In2Ga)", "r²SCAN, whole hole": 531.84, "r²SCAN, half a hole": 531.79, "LAK, whole hole": 531.73}, {"member": "cell 7, O 146 (InGa2)", "r²SCAN, whole hole": 532.22, "r²SCAN, half a hole": 532.21, "LAK, whole hole": 532.22}, {"member": "cell 7, O 151 (InGa2)", "r²SCAN, whole hole": 532.65, "r²SCAN, half a hole": 532.75, "LAK, whole hole": 532.62}, {"member": "cell 7, O 167 (InGa2)", "r²SCAN, whole hole": 532.97, "r²SCAN, half a hole": 532.98, "LAK, whole hole": 532.91}, {"member": "cell 7, O 170 (InGa2)", "r²SCAN, whole hole": 532.33, "r²SCAN, half a hole": 532.48, "LAK, whole hole": 532.29}, {"member": "cell 7, O 174 (InGa2)", "r²SCAN, whole hole": 532.61, "r²SCAN, half a hole": 532.72, "LAK, whole hole": 532.61}, {"member": "cell 7, O 90 (Ga3)", "r²SCAN, whole hole": 533.04, "r²SCAN, half a hole": 533.39, "LAK, whole hole": 532.95}, {"member": "cell 8, O 103 (In2Ga)", "r²SCAN, whole hole": 532.02, "r²SCAN, half a hole": 531.96, "LAK, whole hole": 531.96}, {"member": "cell 8, O 109 (InGa2)", "r²SCAN, whole hole": 532.82, "r²SCAN, half a hole": 532.79, "LAK, whole hole": 532.81}, {"member": "cell 8, O 147 (InGa2)", "r²SCAN, whole hole": 532.36, "r²SCAN, half a hole": 532.53, "LAK, whole hole": 532.37}, {"member": "cell 8, O 153 (InGa2)", "r²SCAN, whole hole": 532.38, "r²SCAN, half a hole": 532.33, "LAK, whole hole": 532.35}, {"member": "cell 8, O 156 (Ga3)", "r²SCAN, whole hole": 532.93, "r²SCAN, half a hole": 533.05, "LAK, whole hole": 532.9}, {"member": "cell 8, O 159 (InGa2)", "r²SCAN, whole hole": 532.35, "r²SCAN, half a hole": 532.32, "LAK, whole hole": 532.3}, {"member": "cell 8, O 92 (InGa2)", "r²SCAN, whole hole": 532.36, "r²SCAN, half a hole": 532.38, "LAK, whole hole": 532.32}, {"member": "cell 8, O 97 (Ga3)", "r²SCAN, whole hole": 533.09, "r²SCAN, half a hole": 533.24, "LAK, whole hole": 532.98}], "agreement": {"margin": 0.1, "all methods": {"on_each_member's_sign": {"agree": 64, "disagree": 0}, "on_each_pair's_order": {"agree": 1681, "disagree": 7, "too_close_to_tell": 328}}, "r²SCAN, half a hole against r²SCAN, whole hole": {"on_each_member's_sign": {"agree": 64, "disagree": 0}, "on_each_pair's_order": {"agree": 1706, "disagree": 4, "too_close_to_tell": 306}, "mean_difference": 0.013, "mean_absolute_difference_as_percent_of_the_mean_size": 0.0, "mean_absolute_difference_in_changes_between_members_as_percent_of_their_mean_size": 26.2}, "LAK, whole hole against r²SCAN, whole hole": {"on_each_member's_sign": {"agree": 64, "disagree": 0}, "on_each_pair's_order": {"agree": 1755, "disagree": 0, "too_close_to_tell": 261}, "mean_difference": -0.0359, "mean_absolute_difference_as_percent_of_the_mean_size": 0.0, "mean_absolute_difference_in_changes_between_members_as_percent_of_their_mean_size": 5.6}}}, {"quantity": "the mean energy of an O drawn at random, in eV", "methods_and_checks": ["Plane-wave PAW DFT in VASP 6.6.1, with the potentials In_d, Ga_d_GW, Zn, O and H, at 450 eV, in a periodic amorphous cell of about 72 metal atoms, made self-consistent at the one k-point (¼, ¼, ¼). Each run begins with a rough one in PBEsol, which in a charged cell gives a BRMIX warning, as it starts from neutral atoms. Every run is a single point at a structure that r²SCAN relaxed in our DFT code, in a cell that a learned potential had quenched. The O K edge is the absorption of X-rays by one O's 1s electron, in the dipole approximation, as the mean of three polarisations. The cell is made self-consistent, without spin, with a whole 1s electron or half of one taken from that O and from the cell, in the meta-GGA r²SCAN or LAK. With that density held, the empty levels are found at four special k-points. A line's energy is its level, plus the cost in total energy of the whole hole in the same functional, plus one constant for each method, which puts crystalline ZnO's highest peak at 537.6 eV, the median of seven published spectra, which span 1.1 eV. Lines are Gaussians, 1 eV wide at half height, and there are no vibrations or excitations of a second electron. Everything is for 528 to 548 eV. The edge is where the cross-section first reaches 0.25 Mb, the mean energy is weighted by it, and a peak is a maximum that stands out by 3% of the highest. An initial-state shift is the depth of r²SCAN's 1s level with no hole, less the mean in the perfect cell. The O were drawn at random. In, Ga and Zn count as bonded to O within 2.65, 2.35 and 2.5 Å, and to H within 2.45, 2.2 and 2.25, and H to O within 1.3. At three sites in r²SCAN with a whole hole, a 3×3×3 mesh in place of the four k-points changed the cross-section by 1% on average, and moved the edge and peaks by at most 0.1 eV, though a faint peak can come or go. No larger cell was tried, and no second code has repeated a spectrum. Six measured peaks of crystalline β-Ga₂O₃, In₂O₃ and Mg(OH)₂ were compared with our nearest ones. On the scale that we had fixed beforehand, from the highest peaks of ZnO and MgO, r²SCAN's with a whole hole were 1.0 eV off on average, or 30% of the peaks' spacing, which misses our bar of 15%. That matched different peaks of MgO, so after seeing the spectra we set the scale here on ZnO alone. On it the miss is 0.5 eV (15%) with a whole hole in either functional, which is no fresh test. Half a hole does as well on the oxides, but gives no separate first peak in the hydroxide. The heights weren't checked, and we found no measured spectrum of a film like these or of a defect."], "members": [{"member": "cell 1, O 114 (InGa2)", "r²SCAN, whole hole": 539.11, "r²SCAN, half a hole": 539.54, "LAK, whole hole": 539.09}, {"member": "cell 1, O 115 (In2Ga)", "r²SCAN, whole hole": 538.42, "r²SCAN, half a hole": 538.77, "LAK, whole hole": 538.41}, {"member": "cell 1, O 121 (In2Ga2)", "r²SCAN, whole hole": 538.13, "r²SCAN, half a hole": 538.43, "LAK, whole hole": 538.12}, {"member": "cell 1, O 133 (InGa2)", "r²SCAN, whole hole": 538.4, "r²SCAN, half a hole": 538.78, "LAK, whole hole": 538.33}, {"member": "cell 1, O 135 (InGa3)", "r²SCAN, whole hole": 538.5, "r²SCAN, half a hole": 538.79, "LAK, whole hole": 538.49}, {"member": "cell 1, O 159 (In2Ga2)", "r²SCAN, whole hole": 538.77, "r²SCAN, half a hole": 539.14, "LAK, whole hole": 538.81}, {"member": "cell 1, O 177 (In2Ga)", "r²SCAN, whole hole": 538.3, "r²SCAN, half a hole": 538.61, "LAK, whole hole": 538.25}, {"member": "cell 1, O 87 (InGa3)", "r²SCAN, whole hole": 538.84, "r²SCAN, half a hole": 539.26, "LAK, whole hole": 538.84}, {"member": "cell 2, O 100 (In2Ga)", "r²SCAN, whole hole": 538.35, "r²SCAN, half a hole": 538.6, "LAK, whole hole": 538.28}, {"member": "cell 2, O 116 (In2Ga)", "r²SCAN, whole hole": 538.6, "r²SCAN, half a hole": 538.86, "LAK, whole hole": 538.59}, {"member": "cell 2, O 147 (Ga3)", "r²SCAN, whole hole": 539.22, "r²SCAN, half a hole": 539.77, "LAK, whole hole": 539.18}, {"member": "cell 2, O 177 (In2Ga2)", "r²SCAN, whole hole": 539.03, "r²SCAN, half a hole": 539.32, "LAK, whole hole": 539.03}, {"member": "cell 2, O 80 (InGa2)", "r²SCAN, whole hole": 539.11, "r²SCAN, half a hole": 539.55, "LAK, whole hole": 539.13}, {"member": "cell 2, O 85 (In2Ga)", "r²SCAN, whole hole": 538.64, "r²SCAN, half a hole": 538.86, "LAK, whole hole": 538.63}, {"member": "cell 2, O 86 (In2Ga2)", "r²SCAN, whole hole": 538.46, "r²SCAN, half a hole": 538.72, "LAK, whole hole": 538.45}, {"member": "cell 2, O 88 (Ga3)", "r²SCAN, whole hole": 538.73, "r²SCAN, half a hole": 539.21, "LAK, whole hole": 538.69}, {"member": "cell 3, O 100 (In2Ga)", "r²SCAN, whole hole": 538.77, "r²SCAN, half a hole": 539.08, "LAK, whole hole": 538.75}, {"member": "cell 3, O 103 (In2Ga2)", "r²SCAN, whole hole": 538.47, "r²SCAN, half a hole": 538.88, "LAK, whole hole": 538.45}, {"member": "cell 3, O 106 (Ga3)", "r²SCAN, whole hole": 538.98, "r²SCAN, half a hole": 539.35, "LAK, whole hole": 538.95}, {"member": "cell 3, O 131 (Ga3)", "r²SCAN, whole hole": 538.89, "r²SCAN, half a hole": 539.48, "LAK, whole hole": 538.85}, {"member": "cell 3, O 137 (In2Ga)", "r²SCAN, whole hole": 538.29, "r²SCAN, half a hole": 538.63, "LAK, whole hole": 538.26}, {"member": "cell 3, O 143 (In3)", "r²SCAN, whole hole": 538.3, "r²SCAN, half a hole": 538.37, "LAK, whole hole": 538.27}, {"member": "cell 3, O 159 (In3Ga)", "r²SCAN, whole hole": 538.69, "r²SCAN, half a hole": 538.93, "LAK, whole hole": 538.69}, {"member": "cell 3, O 162 (In2Ga)", "r²SCAN, whole hole": 538.67, "r²SCAN, half a hole": 538.93, "LAK, whole hole": 538.69}, {"member": "cell 4, O 100 (In2Ga)", "r²SCAN, whole hole": 538.04, "r²SCAN, half a hole": 538.25, "LAK, whole hole": 537.95}, {"member": "cell 4, O 107 (InGa2)", "r²SCAN, whole hole": 539.03, "r²SCAN, half a hole": 539.42, "LAK, whole hole": 539.03}, {"member": "cell 4, O 129 (InGa2)", "r²SCAN, whole hole": 538.31, "r²SCAN, half a hole": 538.7, "LAK, whole hole": 538.25}, {"member": "cell 4, O 160 (In3Ga)", "r²SCAN, whole hole": 538.5, "r²SCAN, half a hole": 538.8, "LAK, whole hole": 538.5}, {"member": "cell 4, O 172 (Ga3)", "r²SCAN, whole hole": 539.1, "r²SCAN, half a hole": 539.61, "LAK, whole hole": 539.11}, {"member": "cell 4, O 174 (In2Ga2)", "r²SCAN, whole hole": 538.82, "r²SCAN, half a hole": 539.16, "LAK, whole hole": 538.81}, {"member": "cell 4, O 179 (In2Ga2)", "r²SCAN, whole hole": 538.32, "r²SCAN, half a hole": 538.61, "LAK, whole hole": 538.32}, {"member": "cell 4, O 79 (In3Ga)", "r²SCAN, whole hole": 538.78, "r²SCAN, half a hole": 539.01, "LAK, whole hole": 538.78}, {"member": "cell 5, O 101 (InGa2)", "r²SCAN, whole hole": 539.12, "r²SCAN, half a hole": 539.44, "LAK, whole hole": 539.12}, {"member": "cell 5, O 125 (In2Ga2)", "r²SCAN, whole hole": 538.27, "r²SCAN, half a hole": 538.62, "LAK, whole hole": 538.28}, {"member": "cell 5, O 143 (Ga3)", "r²SCAN, whole hole": 538.62, "r²SCAN, half a hole": 539.14, "LAK, whole hole": 538.61}, {"member": "cell 5, O 147 (In3Ga)", "r²SCAN, whole hole": 538.29, "r²SCAN, half a hole": 538.52, "LAK, whole hole": 538.28}, {"member": "cell 5, O 151 (In2Ga)", "r²SCAN, whole hole": 538.01, "r²SCAN, half a hole": 538.28, "LAK, whole hole": 537.96}, {"member": "cell 5, O 158 (In2Ga)", "r²SCAN, whole hole": 538.38, "r²SCAN, half a hole": 538.66, "LAK, whole hole": 538.36}, {"member": "cell 5, O 169 (InGa2)", "r²SCAN, whole hole": 538.81, "r²SCAN, half a hole": 539.15, "LAK, whole hole": 538.78}, {"member": "cell 5, O 73 (In2Ga)", "r²SCAN, whole hole": 538.6, "r²SCAN, half a hole": 538.83, "LAK, whole hole": 538.57}, {"member": "cell 6, O 105 (InGa2)", "r²SCAN, whole hole": 538.36, "r²SCAN, half a hole": 538.72, "LAK, whole hole": 538.3}, {"member": "cell 6, O 110 (In2Ga)", "r²SCAN, whole hole": 538.82, "r²SCAN, half a hole": 539.15, "LAK, whole hole": 538.82}, {"member": "cell 6, O 135 (Ga3)", "r²SCAN, whole hole": 538.99, "r²SCAN, half a hole": 539.46, "LAK, whole hole": 539.0}, {"member": "cell 6, O 136 (InGa2)", "r²SCAN, whole hole": 538.36, "r²SCAN, half a hole": 538.79, "LAK, whole hole": 538.29}, {"member": "cell 6, O 169 (Ga3)", "r²SCAN, whole hole": 539.54, "r²SCAN, half a hole": 540.0, "LAK, whole hole": 539.51}, {"member": "cell 6, O 174 (InGa2)", "r²SCAN, whole hole": 539.08, "r²SCAN, half a hole": 539.4, "LAK, whole hole": 539.05}, {"member": "cell 6, O 80 (In2Ga)", "r²SCAN, whole hole": 538.44, "r²SCAN, half a hole": 538.79, "LAK, whole hole": 538.43}, {"member": "cell 6, O 97 (Ga3)", "r²SCAN, whole hole": 538.56, "r²SCAN, half a hole": 539.04, "LAK, whole hole": 538.52}, {"member": "cell 7, O 132 (InGa2)", "r²SCAN, whole hole": 538.61, "r²SCAN, half a hole": 539.02, "LAK, whole hole": 538.59}, {"member": "cell 7, O 138 (In2Ga)", "r²SCAN, whole hole": 538.81, "r²SCAN, half a hole": 539.03, "LAK, whole hole": 538.74}, {"member": "cell 7, O 146 (InGa2)", "r²SCAN, whole hole": 538.26, "r²SCAN, half a hole": 538.7, "LAK, whole hole": 538.22}, {"member": "cell 7, O 151 (InGa2)", "r²SCAN, whole hole": 538.69, "r²SCAN, half a hole": 539.06, "LAK, whole hole": 538.65}, {"member": "cell 7, O 167 (InGa2)", "r²SCAN, whole hole": 539.03, "r²SCAN, half a hole": 539.51, "LAK, whole hole": 538.99}, {"member": "cell 7, O 170 (InGa2)", "r²SCAN, whole hole": 538.81, "r²SCAN, half a hole": 539.17, "LAK, whole hole": 538.74}, {"member": "cell 7, O 174 (InGa2)", "r²SCAN, whole hole": 538.68, "r²SCAN, half a hole": 539.16, "LAK, whole hole": 538.66}, {"member": "cell 7, O 90 (Ga3)", "r²SCAN, whole hole": 539.04, "r²SCAN, half a hole": 539.6, "LAK, whole hole": 539.0}, {"member": "cell 8, O 103 (In2Ga)", "r²SCAN, whole hole": 538.4, "r²SCAN, half a hole": 538.67, "LAK, whole hole": 538.36}, {"member": "cell 8, O 109 (InGa2)", "r²SCAN, whole hole": 538.7, "r²SCAN, half a hole": 539.11, "LAK, whole hole": 538.66}, {"member": "cell 8, O 147 (InGa2)", "r²SCAN, whole hole": 539.01, "r²SCAN, half a hole": 539.35, "LAK, whole hole": 538.99}, {"member": "cell 8, O 153 (InGa2)", "r²SCAN, whole hole": 538.94, "r²SCAN, half a hole": 539.35, "LAK, whole hole": 538.92}, {"member": "cell 8, O 156 (Ga3)", "r²SCAN, whole hole": 538.69, "r²SCAN, half a hole": 539.2, "LAK, whole hole": 538.67}, {"member": "cell 8, O 159 (InGa2)", "r²SCAN, whole hole": 538.78, "r²SCAN, half a hole": 539.18, "LAK, whole hole": 538.78}, {"member": "cell 8, O 92 (InGa2)", "r²SCAN, whole hole": 539.07, "r²SCAN, half a hole": 539.42, "LAK, whole hole": 539.08}, {"member": "cell 8, O 97 (Ga3)", "r²SCAN, whole hole": 538.53, "r²SCAN, half a hole": 538.97, "LAK, whole hole": 538.44}], "agreement": {"margin": 0.1, "all methods": {"on_each_member's_sign": {"agree": 64, "disagree": 0}, "on_each_pair's_order": {"agree": 1500, "disagree": 15, "too_close_to_tell": 501}}, "r²SCAN, half a hole against r²SCAN, whole hole": {"on_each_member's_sign": {"agree": 64, "disagree": 0}, "on_each_pair's_order": {"agree": 1528, "disagree": 9, "too_close_to_tell": 479}, "mean_difference": 0.36, "mean_absolute_difference_as_percent_of_the_mean_size": 0.1, "mean_absolute_difference_in_changes_between_members_as_percent_of_their_mean_size": 31.2}, "LAK, whole hole against r²SCAN, whole hole": {"on_each_member's_sign": {"agree": 64, "disagree": 0}, "on_each_pair's_order": {"agree": 1602, "disagree": 0, "too_close_to_tell": 414}, "mean_difference": -0.0237, "mean_absolute_difference_as_percent_of_the_mean_size": 0.0, "mean_absolute_difference_in_changes_between_members_as_percent_of_their_mean_size": 8.3}}}]}